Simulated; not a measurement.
{"formula": "GdCuIn", "space_group": "P-62m", "property": "orbital make-up of the electronic states", "method": {"name": "r²SCAN, with Löwdin's projections of the states", "program": "our DFT code", "known_error": "In our tests on 61 crystals, our DFT code and VASP agreed within 0.05 eV on a centre and 1 point on a share nine times in ten, but another choice of orbitals often changes a share by 10 to 60% of itself, and typically moves a centre by 0.1 eV, or by 0.3 for an early metal's d and 0.7 for a metal's p."}, "notes": ["Our DFT code projects the states on free atoms' orbitals, made orthogonal by Löwdin's method, and our own script averages over energy, so counts and shares are approximate.", "A shell's centre is the mean energy of the middle 80% of its filled states, over all its element's atoms, and its marks are the means around their 10% and 90% points. Its count includes its share of the bonds, so a formally empty shell has one too.", "r²SCAN puts Gd's filled 4f states about 3 eV too high, and its empty ones too low.", "Energies are from the Fermi level, and states are counted down to −12 eV, or −17 for Gd 5d, In 5s and In 5p. A shell may have gaps between its marks, so its centre is a mean and needn't be a level. Weight in a distant band can pull a mark far out, and the centre too.", "Densities of states are of both spins, and are converged to about 5%, except beside narrow peaks and in dips. Those at the Fermi level are averaged over about 0.1 eV, so beside a steep edge they take in its tail.", "The rest of the states lies in shells that aren't named, such as most elements' outer s, or in no orbital, as between the atoms. Most metals' empty p shells aren't projected on, so their neighbours' counts and shares take in part of that weight.", "The d shell of Gd is wide enough to take in part of the neighbours' states, so its weight in the filled states and at the Fermi level can be too high.", "These states are calculated without spin–orbit coupling, which would split Gd 4f and In 5p.", "The remaining notes are on the crystal's structure and ground state.", "r²SCAN can choose the wrong magnetic order in a metal."], "structure": {"cell": {"a": 7.242, "c": 4.227}, "sites": [["Gd", "3f", 0.4136, 0, 0], ["Cu", "1a", 0, 0, 0], ["Cu", "2d", "1/3", "2/3", 0.5], ["In", "3g", 0.7511, 0, 0.5]], "relaxed_in": "r²SCAN", "starting_structure": "a calculated one from the Open Quantum Materials Database"}, "values": {"filled_shells": {"Gd 5d": {"electrons_per_atom": 2.2, "centre_eV": -2.07, "lower_mark_eV": -5.4, "upper_mark_eV": -0.3}, "Gd 4f": {"electrons_per_atom": 7.0, "centre_eV": -5.47, "lower_mark_eV": -5.5, "upper_mark_eV": -5.4}, "Cu 3d": {"electrons_per_atom": 9.7, "centre_eV": -3.21, "lower_mark_eV": -3.6, "upper_mark_eV": -2.7}, "In 5s": {"electrons_per_atom": 1.1, "centre_eV": -5.86, "lower_mark_eV": -8.1, "upper_mark_eV": -2.2}, "In 5p": {"electrons_per_atom": 2.4, "centre_eV": -2.43, "lower_mark_eV": -5.8, "upper_mark_eV": -0.5}}, "states_at_the_fermi_level_per_eV_per_atom": 0.45, "mean_states_per_eV_per_atom_in_ranges_from_the_fermi_level": {"−1.5 to 0 eV": 0.6, "−0.3 to 0 eV": 0.55, "0 to 0.3 eV": 0.41, "0 to 1.5 eV": 0.6}, "shares_at_the_fermi_level_percent": {"Gd 5d": 53, "In 5p": 25, "Cu 3d": 6, "Gd 4f": 3, "In 5s": 2, "the rest": 11}, "states_at_the_fermi_level_per_eV_per_atom_of_its_element": {"Gd 5d": 0.71, "Gd 4f": 0.041, "Cu 3d": 0.079, "In 5s": 0.02, "In 5p": 0.33}}, "ground_state": {"method": "r²SCAN", "program": "our DFT code", "energy_above_hull_meV_per_atom": 0, "magnetic_order": "ferromagnetic"}, "notes_on_the_results": {"notes": ["Within 1.5 eV of the Fermi level the density of states, per eV and atom and averaged over about 0.1 eV, is highest (2.59) at the upper end of that range. Within 1.5 eV of the Fermi level it is lowest (0.33) at +0.55 eV."]}, "run_times": {"this_property": ["Our DFT code, r²SCAN single point with density of states (9 atoms, 324 k-points, 1,936-point k-mesh for the density of states, spin-polarised): 57 s on 16 vCPUs (AMD EPYC)."]}}